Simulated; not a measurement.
{"formula": "CaMgAu2Ga2", "space_group": "P-3m1", "property": "orbital make-up of the electronic states", "method": {"name": "r²SCAN, with Löwdin's projections of the states", "program": "our DFT code", "known_error": "In our tests on 61 crystals, our DFT code and VASP agreed within 0.05 eV on a centre and 1 point on a share nine times in ten, but another choice of orbitals often changes a share by 10 to 60% of itself, and typically moves a centre by 0.1 eV, or by 0.3 for an early metal's d and 0.7 for a metal's p."}, "notes": ["Our DFT code projects the states on free atoms' orbitals, made orthogonal by Löwdin's method, and our own script averages over energy, so counts and shares are approximate.", "A shell's centre is the mean energy of the middle 80% of its filled states, over all its element's atoms, and its marks are the means around their 10% and 90% points. Its count includes its share of the bonds, so a formally empty shell has one too.", "Energies are from the Fermi level, and states are counted down to −12 eV, or −17 for Ga 4s and Ga 4p. A shell may have gaps between its marks, so its centre is a mean and needn't be a level. Weight in a distant band can pull a mark far out, and the centre too.", "Densities of states are of both spins, and are converged to about 5%, except beside narrow peaks and in dips. Those at the Fermi level are averaged over about 0.1 eV, so beside a steep edge they take in its tail.", "The rest of the states lies in shells that aren't named, such as most elements' outer s, or in no orbital, as between the atoms. Most metals' empty p shells aren't projected on, so their neighbours' counts and shares take in part of that weight.", "The empty d shell of Ca is projected on for the shares, and not for the counts.", "The d shell of Ca is wide enough to take in part of the neighbours' states, so its weight at the Fermi level can be too high.", "These states are calculated without spin–orbit coupling, which would split Au 5d."], "values": {"filled_shells": {"Au 5d": {"electrons_per_atom": 9.6, "centre_eV": -5.26, "lower_mark_eV": -6.3, "upper_mark_eV": -4.2}, "Ga 4s": {"electrons_per_atom": 1.5, "centre_eV": -6.52, "lower_mark_eV": -9.0, "upper_mark_eV": -1.9}, "Ga 4p": {"electrons_per_atom": 2.9, "centre_eV": -2.94, "lower_mark_eV": -6.5, "upper_mark_eV": -0.5}}, "states_at_the_fermi_level_per_eV_per_atom": 0.34, "mean_states_per_eV_per_atom_in_ranges_from_the_fermi_level": {"−1.5 to 0 eV": 0.36, "−0.3 to 0 eV": 0.32, "0 to 0.3 eV": 0.37, "0 to 1.5 eV": 0.31}, "shares_at_the_fermi_level_percent": {"Ga 4p": 57, "Ca 3d": 17, "Au 5d": 7, "Ga 4s": 4, "the rest": 14}, "states_at_the_fermi_level_per_eV_per_atom_of_its_element": {"Ca 3d": 0.35, "Au 5d": 0.075, "Ga 4s": 0.039, "Ga 4p": 0.59}}, "structure": {"cell": {"a": 4.431, "c": 7.075}, "sites": [["Ca", "1a", 0, 0, 0], ["Mg", "1b", 0, 0, 0.5], ["Au", "2d", "1/3", "2/3", 0.2976], ["Ga", "2d", "1/3", "2/3", 0.7128]], "relaxed_in": "r²SCAN", "starting_structure": "a calculated one from the Alexandria database"}, "ground_state": {"method": "r²SCAN", "program": "our DFT code", "energy_above_hull_meV_per_atom": 1, "magnetic_order": "none"}, "notes_on_the_results": {"notes": ["Within 1.5 eV of the Fermi level the density of states, per eV and atom and averaged over about 0.1 eV, is highest (0.41) at −1.40 eV. Within 1.5 eV of the Fermi level it is lowest (0.25) at +1.15 eV."]}, "run_times": {"this_property": ["Our DFT code, r²SCAN single point with density of states, 2 runs (6 atoms, 405 k-points, 2,890-point k-mesh for the density of states): 12 to 15 s each on 16 vCPUs (AMD EPYC).", "Of these, the runs added for the analysis of the shells (methods run: r²SCAN) used 3.2 vCPU-minutes.", "Of these, the runs added for the analysis of the Fermi level (methods run: r²SCAN) used 4.0 vCPU-minutes.", "A calculation may also rest on runs that weren't added for it."]}}